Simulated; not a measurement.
{"formula": "LiZr2(AsO4)3", "space_group": "R-3c", "property": "dielectric response", "method": {"name": "r²SCAN perturbation theory, at 0 K", "program": "dft"}, "notes": ["The indices and the reflectance, at normal incidence, hold well below the gap and above the vibrations, and the polarisability is by Clausius and Mossotti's relation. A single permittivity is a mean over directions, and the single index and the reflectance follow from the mean electronic permittivity. The principal indices are listed lowest first, and the birefringence is their spread.", "Tensors have x along a and y in the plane of a and b, and a Born tensor is that of the atom at its site's listed position, with a row for each direction of the field. An element's sites are numbered in the structure's order.", "The listed frequencies are harmonic, at Γ and transverse, with each degenerate set given once, and a negative one is imaginary. Stability away from Γ wasn't calculated.", "The remaining notes are on the crystal's structure and ground state.", "A real form can lie above another if it is made at high pressure or temperature. DFT can also misrank two forms, as r²SCAN puts rutile above anatase, and hcp Co above bcc.", "The gap in r²SCAN is typically 20 to 30% too narrow, by our tests."], "caution": "Some of these results are doubtful; see the notes after them.", "structure": {"cell": {"a": 9.205, "c": 22.167}, "sites": [["Li", "6b", 0, 0, 0], ["Zr", "12c", 0, 0, 0.1404], ["As", "18e", 0.2947, 0, 0.25], ["O", "36f", 0.0038, 0.1902, 0.3113], ["O", "36f", 0.0186, 0.1809, 0.9229]], "relaxed_in": "r²SCAN", "starting_structure": "a calculated one from the Materials Project"}, "values": {"static_permittivity": null, "electronic_permittivity": 3.08, "ionic_permittivity": null, "refractive_index": 1.75, "principal_refractive_indices": [1.731, 1.767, 1.767], "birefringence": 0.036, "reflectance_below_the_gap": 0.075, "electronic_polarisability_Å3_per_formula_unit": 26.5, "static_permittivity_tensor": null, "electronic_permittivity_tensor": [[3.12, 0, 0], [0, 3.12, 0], [0, 0, 2.99]], "born_charges_e": [{"site": "Li", "mean": 1.27, "tensor": [[1.14, 0.06, 0], [-0.06, 1.14, 0], [0, 0, 1.53]]}, {"site": "Zr", "mean": 5.69, "tensor": [[5.75, 0.15, 0], [-0.15, 5.75, 0], [0, 0, 5.57]]}, {"site": "As", "mean": 4.05, "tensor": [[4.49, 0, 0], [0, 4.0, 0.06], [0, -1.04, 3.64]]}, {"site": "O1", "mean": -2.04, "tensor": [[-1.49, 0.77, -0.71], [0.68, -2.41, 1.15], [-0.78, 1.12, -2.23]]}, {"site": "O2", "mean": -2.09, "tensor": [[-1.46, 0.79, 0.29], [0.89, -3.11, -0.69], [0.47, -0.85, -1.7]]}], "infrared_active_frequencies_cm-1": [-90, -72, 70, 106, 118, 130, 177, 197, 210, 231, 249, 267, 272, 288, 296, 343, 360, 387, 422, 449, 502, 806, 823, 831, 843, 938, 994], "permittivity_that_each_adds": null, "other_optical_frequencies_cm-1": [70, 87, 91, 112, 115, 118, 122, 151, 169, 174, 191, 196, 203, 211, 232, 241, 258, 298, 300, 307, 330, 338, 342, 359, 362, 381, 388, 392, 422, 425, 447, 471, 527, 803, 829, 845, 846, 855, 923, 936, 965, 995, 1013], "highest_polar_longitudinal_frequency_cm-1": 1035}, "ground_state": {"method": "r²SCAN", "program": "dft", "energy_above_hull_meV_per_atom": 16, "magnetic_order": "none"}, "notes_on_the_results": {"notes": ["The static permittivity is too unsure to count as a result. A vibration at Γ is imaginary, at 90i cm⁻¹, so in r²SCAN the crystal would distort, unless zero-point motion or heat holds it. The ions' response holds only at a minimum. Moving the atoms along the vibration at 90i cm⁻¹ would lower the space group to Cc or C2, or further, depending on how its components are combined. From the electrons and the real vibrations alone, the static permittivity would be 9.99 in the plane of a and b and 13.9 along c, with a mean of 11.3. That leaves out a polar vibration that came out imaginary or at zero, so a real crystal's value may be far higher for a field along that vibration's dipole.", "The lowest optical vibration's kinetic energy is 83% Li, and the highest one's 88% O and 11% As.", "The structure's symmetry forbids piezoelectricity.", "The remaining notes are on the crystal's structure and ground state.", "The crystal lies 16 meV per atom above another structure of this formula, one from the Materials Project in space group P2_1/c."], "on_the_method": {"known_error": "In our tests against measurements, in r²SCAN, electronic permittivities under 5, in transition metals' compounds, were typically 10% off (4 crystals)."}}, "run_times": {"this_property": ["r²SCAN DFPT Γ-point phonons, permittivity and Born charges with their ground state (36 atoms, 16 k-points, further k-points of its own for the field's response): 97 s on 16 vCPUs (Intel Xeon)."]}}